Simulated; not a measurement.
{"formula": "Cs2PbNp3S8", "space_group": "R3m", "property": "electric field gradients and quadrupole couplings", "method": {"name": "r²SCAN+rVV10", "program": "dft", "known_error": "In our tests on 74 crystals, none a known magnet or with a U, 83 quadrupole couplings lay typically 10% from the measured ones, but small ones can be far off, and in four salts with nearly degenerate d orbitals Fe's Mössbauer splittings were mostly 1.6 to 3 times too large."}, "notes": ["The gradients are for atoms at rest. Vzz is the tensor's principal value of largest size. A coupling is the size of eQVzz/h, for the isotope's tabulated quadrupole moment Q (Stone, IAEA, INDC(NDS)-0833, 2021). A site's number counts its element's sites in the structure's order.", "Spin–orbit coupling is left out, which can move the gradients at and beside Pb and Np. In our tests it moved some heavy elements' by next to nothing, and Bi's in Bi₂Se₃ by over half.", "We haven't compared a gradient at Pb with measurement, so the known error doesn't cover it.", "The gradients are those of the magnetic state, whose order, uneven filling of the orbitals or slight distortion can give a site a gradient or an asymmetry that the structure's symmetry forbids. Where it makes a site's atoms differ, the largest is given. An NQR line leaves out the hyperfine field of that order, which would split it.", "The remaining notes are on the crystal's structure and ground state.", "A partly filled 5f shell has several states in r²SCAN, and a calculation can end in one that is up to 0.1 eV per atom above the lowest, with another gap and another ranking of the magnetic orders.", "The ground state's moments on neptunium are the spins alone, without the orbital moments that spin–orbit coupling brings. The real moments on neptunium, and their order, may be quite different, or they may vanish.", "r²SCAN puts the filled 5f levels of neptunium too high and the empty ones too low, so the real gap may be much wider than r²SCAN's.", "With spin–orbit coupling a gap in r²SCAN+rVV10 is usually too narrow, so it needn't be nearer the real one than the gap without.", "r²SCAN+rVV10 can choose the wrong magnetic order, or give one to a crystal that really has none."], "values": {"sites": {"Cs1": {"Vzz_1e21_V_per_m2": -13.6, "asymmetry": 0.0, "isotope": "133Cs", "quadrupole_coupling_size_MHz": 1.13, "highest_NQR_line_MHz": 0.241}, "Cs2": {"Vzz_1e21_V_per_m2": -12.0, "asymmetry": 0.0, "isotope": "133Cs", "quadrupole_coupling_size_MHz": 0.991, "highest_NQR_line_MHz": 0.212}, "Pb": {"Vzz_1e21_V_per_m2": -6.7, "asymmetry": 0.02}, "Np": {"Vzz_1e21_V_per_m2": null}, "S1": {"Vzz_1e21_V_per_m2": -1.06, "asymmetry": 0.0, "Vzz_axis": "along c", "isotope": "33S", "quadrupole_coupling_size_MHz": 1.78, "highest_NQR_line_MHz": 0.888}, "S2": {"Vzz_1e21_V_per_m2": 0.57, "asymmetry": 0.12, "Vzz_axis": "at 55° to its shortest bond (to Np)", "isotope": "33S", "quadrupole_coupling_size_MHz": 0.95, "highest_NQR_line_MHz": 0.476}, "S3": {"Vzz_1e21_V_per_m2": -1.06, "asymmetry": 0.02, "Vzz_axis": "at 74° to its shortest bond (to Np)", "isotope": "33S", "quadrupole_coupling_size_MHz": 1.78, "highest_NQR_line_MHz": 0.889}, "S4": {"Vzz_1e21_V_per_m2": 5.79, "asymmetry": 0.36, "Vzz_axis": "towards a neighbouring Pb", "isotope": "33S", "quadrupole_coupling_size_MHz": 9.71, "highest_NQR_line_MHz": 4.96}}}, "structure": {"cell": {"a": 8.105, "c": 25.029}, "sites": [["Cs", "3a", 0, 0, 0], ["Cs", "3a", 0, 0, 0.3565], ["Pb", "3a", 0, 0, 0.6007], ["Np", "9b", 0.1686, 0.8314, 0.8299], ["S", "3a", 0, 0, 0.2217], ["S", "3a", 0, 0, 0.7743], ["S", "9b", 0.1536, 0.8464, 0.1087], ["S", "9b", 0.1749, 0.8251, 0.5572]], "relaxed_in": "r²SCAN+rVV10", "starting_structure": "a calculated one from the Alexandria database"}, "ground_state": {"method": "r²SCAN+rVV10", "program": "dft", "energy_above_hull_meV_per_atom": 97, "magnetic_order": "antiferromagnetic"}, "notes_on_the_results": {"notes": ["In 10²¹ V/m², Vzz comes out as +19.8 (asymmetry 0.45) at Np. That isn't given as a value, since the f shell may be partly filled, and this calculation can't be relied on for which of its orbitals are filled.", "By Löwdin's projections, S1's p orbital along the axis of Vzz holds 1.54 electrons, and the two across it 1.52 each on average; S3's p orbital along the axis of Vzz holds 1.55 electrons, and the two across it 1.50 each on average; S4's p orbital along the axis of Vzz holds 1.42 electrons, and the two across it 1.60 each on average. These counts move charge from anions to cations, so they compare only between sites with like neighbours, and to about 0.03 electron. In our tests an imbalance of under 0.2 electron followed the gradient poorly."]}, "run_times": {"this_property": ["r²SCAN+rVV10 single point with electric field gradients (28 atoms, 48 k-points, spin-polarised): 22 min on 16 vCPUs (Intel Xeon).", "r²SCAN+rVV10 single point (28 atoms, 48 k-points, spin-polarised): 33 min on 16 vCPUs (Intel Xeon).", "Together these used 15 vCPU-hours."]}}